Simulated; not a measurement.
{"formula": "ScNi4Si2", "space_group": "P4_2/mnm", "property": "optical response and colour of a metal", "method": {"name": "r²SCAN", "program": "dft", "known_error": "In our tests on 21 metals, its reflectance near 633 nm missed the measured one by 4 percentage points in the median, but by 19 to 28 in copper, TiN and AuAl₂, and in an earlier test by 38 in VN."}, "notes": ["The spectrum is that of independent particles, without local fields or spin–orbit coupling. The free electrons' damping isn't calculated, but taken as 0.1 eV. The transitions between bands are smeared by 0.1 eV, and their lifetimes, which would smooth peaks and dips, are left out.", "A reflectance is a flat surface's at normal incidence, and the colour is that of its mirror reflection in daylight. They and ε are means over polarisations. The film is free-standing and has that mean ε, and the sunlight is AM1.5G. The sphere is far smaller than the wavelength, and a value for a range is a mean over photon energy.", "The lowest plasmon is taken as the first energy at which ε₁ rises through zero with an ε₂ under 2, or under 5 if that zero is sharp. The strongest peak of energy loss can lie far higher. Over 8 eV ε₁ often grazes zero, so the plasmon can be many eV wide, and another zero could have counted. Its energy hasn't been tested against measurement."], "values": {"unscreened_plasma_energy_of_free_electrons_eV": 3.49, "least_unscreened_plasma_energy_over_polarisations_eV": 2.97, "polarisation_of_plasmon_and_onset": "along c", "lowest_plasmon_eV": 18.18, "interband_onset_eV": null, "reflectance_percent": {"450 nm": 46, "550 nm": 56, "633 nm": 58, "650 nm": 59}, "permittivity_at_633_nm": {"ε1": -5.4, "ε2": 17}, "interband_ε2": {"0.5 eV": 88, "0.75 eV": 53, "1 eV": 35, "1.25 eV": 30, "1.5 eV": 29, "2 eV": 17, "3 eV": 11, "5 eV": 7.4}, "plasmonic_quality_−ε1/ε2_at_633_nm": 0.31, "colour_CIELAB": {"L*": 79, "a*": 0, "b*": 9, "C*": 9}, "sunlight_absorbed_by_an_opaque_piece_percent": 39, "daylight_through_a_10_nm_film_percent": 29, "width_of_hyperbolic_range_eV": 0.0, "absorption_of_a_small_sphere_in_water_um2_per_um3": {"400 to 700 nm": 20, "700 to 1350 nm": 4.7}, "mean_interband_ε2_from_800_to_2500_nm": 43}, "structure": {"cell": {"a": 6.98, "c": 3.586}, "sites": [["Sc", "2a", 0, 0, 0], ["Ni", "8i", 0.1634, 0.584, 0], ["Si", "4f", 0.2779, 0.2779, 0]], "relaxed_in": "r²SCAN", "starting_structure": "a calculated one from the Alexandria database"}, "ground_state": {"method": "r²SCAN", "program": "dft", "energy_above_hull_meV_per_atom": 41, "magnetic_order": "none"}, "notes_on_the_results": {"notes": ["The free electrons' plasma energy is 3.49 eV (3.0 across c and 4.3 along c). The plasmon is given for light polarised along c, where the crystal conducts best. That polarisation's ε₁ first rises through zero at 3.48 eV, but with an ε₂ of 8.8 that is too damped to count as a plasmon. The lowest zero that is sharp, or has little loss, is the plasmon at 18.18 eV.", "For light polarised along c, the ε₂ of the transitions between bands is already over 1 at 0.3 eV, the lowest energy that is looked at, so no onset is given. A clear window, in which it stays under 1 just above the plasmon, is looked for only where the plasmon lies under 5 eV.", "At 633 nm, depending on the polarisation, it reflects 57% across c and 62% along c, a contrast of 5 points.", "The absorption of a small sphere of it in water has no strong, clear peak between 0.5 and 5 eV, but rises to 61 μm² per μm³ by 5 eV. The sphere's plasmon needs ε₁ near −3.5 and a small ε₂.", "From 4.76 eV to 5.62 eV, ε₁ is negative for one polarisation and positive for another, and that is the widest of several such stretches. But to count as hyperbolic it has to be larger in size than ε₂ in both, and no such range is 0.05 eV wide. Within that stretch it comes nearest at 5.26 eV, where ε is 0.94 + 7.1i across c and −0.82 + 6.1i along c."]}, "run_times": {"this_property": ["r²SCAN single point with independent-particle optics (14 atoms, 350 k-points, 175-point k-mesh for the optics, 200 bands, k·p interpolation between the k-points): 2.9 min on 4 vCPUs (Intel Xeon)."]}}